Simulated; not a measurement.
{"title": "Dissociative adsorption, on bare anatase TiO₂(101): SiH₂(NEt₂)₂ dissociates at its bond to NEt₂", "sort": "dissociative adsorption", "process": "Steps of this sort occur in chemical vapour and atomic layer deposition. These molecules and this surface are one of many combinations that were calculated for comparison, and need not be a working process.", "equation": "SiH₂(NEt₂)₂ → SiH₂(NEt₂)* + NEt₂*", "notation": "A star marks what is bound to the surface. NEt₂ is diethylamido.", "surface": "bare anatase TiO₂(101)", "molecules": ["SiH₂(NEt₂)₂, bis(diethylamino)silane (BDEAS)"], "series": [{"series": "on several surfaces: SiH₂(NEt₂)₂ dissociates at its bond to NEt₂", "what_changes": "the surface", "here": "bare anatase TiO₂(101)"}, {"series": "on bare anatase TiO₂(101): SiH₂L₂ dissociates at its bond to L", "what_changes": "the ligand L", "here": "NEt₂"}], "method": {"slab": "The slab was cut from the bulk crystal, with 4 corrugated layers, of which the lowest is held. Its back is bare and relaxed. The cell has r²SCAN+rVV10's own lattice constants. For this record DFT relaxed all but the 36 held atoms of the slab's 144 (Ti₄₈O₉₆), in a periodic cell of 11.33 by 10.25 Å at 90° (1.16 nm²) that is 32.5 Å high. Any DFT that went into making the slab beforehand, as for its lattice constants, was done in our DFT code, another plane-wave PAW code.", "dft": "Plane-wave PAW DFT in VASP 6.6.1, with a cutoff of 500 eV, the Γ point alone, Gaussian smearing of 0.01 eV and a dipole correction. Each gas is one molecule in a box, at the same cutoff. The PAW datasets are VASP's C_GW_new, H_GW, N_GW_new, O_GW_new, Si and Ti_sv_GW, whose projectors are applied in real space on slabs. Structures were converged on r²SCAN+rVV10's own forces, to 0.03 eV/Å unless a doubt says otherwise, by our optimiser, in which a learned potential only chooses the next point. Each energy is then a single point from a fresh start, with its total moment held at a whole number. Where a closed shell on a slab had orbitals that polarise easily, or a narrow gap, a start with opposed moments was tried too, and a triplet if that won, if the gap was narrow or, in r²SCAN+rVV10, if one atom had filled and empty levels close together. A molecule with a small gap was tried at other total moments. Other methods began from r²SCAN+rVV10's moments, and on a slab kept an open shell's total. The lowest state is given, and that search can miss a lower one. The values in HSE06-D3(BJ), rev-vdW-DF2 and RPBE are such single points on r²SCAN+rVV10's structures, and not those methods' own minima or saddles. RPBE has no dispersion term, so can put a state that dispersion binds, as it does a large adsorbed molecule, far too high. Short launches in RPBE start each run, seed its spins, and print the charges of r²SCAN+rVV10's orbitals, which they then hold still. Their energies and forces, of which VASP can warn, aren't used.", "search": "Paths were searched with the potential PET-MAD (PET-MAD-S 1.6, learned from r²SCAN without spin), with D3(BJ) added. From 10 choices of reacting atoms it relaxed 307 poses with the bonds half made, tried to climb from 35 of them to saddles, and drove the bonds from 20 other starts, and found 30 paths, repeats included. The choices were of these sorts: with the molecule's Si brought to an O atom bonded to two Ti, and its N to a Ti atom bonded to five O, across the bond between those; with the molecule's Si brought to an O atom bonded to two Ti, and its N to a Ti atom bonded to five O; with the molecule's Si brought to an O atom bonded to three Ti, and its N to a Ti atom bonded to five O, across the bond between those; with the molecule's Si brought to an O atom bonded to three Ti, and its N to a Ti atom bonded to five O. A second learned potential made 192 further searches for saddles and relaxed 200 poses of the adsorbed gas. 5 of the lowest paths were then tried in DFT. The record gives one that runs downhill from the gas if there is one, and otherwise the lowest, preferring those without side reactions. Each saddle has a negative curvature in DFT, and was followed down on both sides. A lower path, or another reaction altogether, may exist. Any barrier between the gas and the path's start wasn't searched for in DFT.", "zero_point_terms": "They are harmonic, from the vibrations of 20 atoms at and around the reacting bonds, with all the others held. Each is for r²SCAN+rVV10's own states, and needn't suit a method whose value is between others. None is given for a value whose free molecule isn't wholly among those atoms. DFT's are from central differences of 0.03 Å, which soften the turning of an X–H, so that a free H₂'s or HF's reads up to about 200i cm⁻¹. "}, "known_errors": ["This sort of step missed our check against measurements. Against 2 measured activation energies of water's and methanol's sticking on Si(001), with zero-point terms added, r²SCAN+rVV10 was off by 0.45 eV on average (123% of their mean size), and too low in each. On the same structures the error was 0.27 eV (74%) in HSE06-D3(BJ), 0.33 eV (92%) in rev-vdW-DF2, 0.15 eV (40%) in RPBE. An apparent activation energy of sticking is only a rough measure of the saddle's energy from the gas. No precursor was checked. These checks, and any counts of repeated searches, are from calculations in our DFT code, another code. On our DFT code's structures for 81 cases, VASP's barriers and energies differed from that code's by a mean 0.016 eV in r²SCAN+rVV10 (1.4% of their mean size), by 0.009 eV or less in HSE06-D3(BJ) and RPBE (under 1%), and by 0.031 eV in rev-vdW-DF2 (3%). In the 38 quickest of 64 cases that were repeated whole, r²SCAN+rVV10's values differed by a median 0.013 eV (1%). But three of those searches ended with another path or site, and had values up to fourfold, or 1.5 eV, apart.", "In 97 random steps of this kind, searched with one potential, a second search with twice the tries found a path more than 0.1 eV lower, or one with no barrier, in 16, where barriers averaged 0.9 eV. Three slower ones hadn't ended, and neither search can find a mechanism that wasn't among its routes.", "In our DFT code, a finer k-mesh moved barriers and reaction energies by under 0.01 eV on average (under 1%), and by 0.17 eV at most.", "Energies are electronic ones, extrapolated to no smearing, with no zero-point, thermal or entropy terms and no spin–orbit coupling. They hold for this slab and coverage, and the slab's size wasn't varied for this case."], "doubts": ["Some of these results are doubtful; see the notes after them."], "reacting_bonds": {"site_and_mechanism": "with the molecule's Si brought to an O atom bonded to two Ti, and its N to a Ti atom bonded to five O", "bonds_to_form": ["Si145–O139", "N150–Ti135"], "bonds_to_break": ["Si145–N150"]}, "outcome": "One saddle was found on the path.", "values": [{"quantity": "barrier", "definition": "The energy of the saddle less that of the path's start.", "eV": {"r²SCAN+rVV10": 0.02, "HSE06-D3(BJ)": 0.04, "rev-vdW-DF2": -0.01, "RPBE": -0.09}, "agreement": "The slab's 3 methods with dispersion lie on both sides of zero, and span 0.05 eV.", "zero_point_term_to_add_eV": {"r²SCAN+rVV10": -0.02}}, {"quantity": "saddle's energy from the gas", "definition": "The energy of the saddle less that of the reactants apart. It's negative where the saddle lies below the gas's level.", "eV": {"r²SCAN+rVV10": -1.41, "HSE06-D3(BJ)": -1.56, "rev-vdW-DF2": -1.12, "RPBE": 1.25}, "agreement": "The slab's 3 methods with dispersion agree on the sign, and span 0.44 eV, or 31% of r²SCAN+rVV10's value. RPBE, without dispersion, has the opposite sign to r²SCAN+rVV10."}, {"quantity": "reverse barrier", "definition": "The energy of the saddle less that of the path's end.", "eV": {"r²SCAN+rVV10": 0.21, "HSE06-D3(BJ)": 0.24, "rev-vdW-DF2": 0.19, "RPBE": 0.38}, "agreement": "The slab's 3 methods with dispersion span 0.05 eV, or 24% of r²SCAN+rVV10's value.", "zero_point_term_to_add_eV": {"r²SCAN+rVV10": -0.02}}, {"quantity": "largest rise", "definition": "Each method's own largest rise from one state to a later one, between the reactants and the products, among the states that it calculated. In r²SCAN+rVV10 it's from the path's start to the saddle.", "eV": {"r²SCAN+rVV10": 0.02, "HSE06-D3(BJ)": 0.04, "rev-vdW-DF2": 0.0, "RPBE": 1.34}, "agreement": "The slab's 3 methods with dispersion span 0.04 eV.", "zero_point_term_to_add_eV": {"r²SCAN+rVV10": -0.02}}, {"quantity": "adsorption energy", "definition": "The energy of the path's start less that of the reactants apart. It's negative where the gas binds. In that state O139–Si145 formed already, though none of the step's bonds has parted. Only places near the reacting sites were searched. In that state Si145–N165 is already 21% longer than in the gas, so the molecule is partly split, and a whole one may bind far less.", "eV": {"r²SCAN+rVV10": -1.43, "HSE06-D3(BJ)": -1.6, "rev-vdW-DF2": -1.11, "RPBE": 1.34}, "agreement": "The slab's 3 methods with dispersion agree on the sign, and span 0.49 eV, or 34% of r²SCAN+rVV10's value. RPBE, without dispersion, has the opposite sign to r²SCAN+rVV10."}, {"quantity": "reaction energy", "definition": "The energy of the path's end less that of the reactants apart. It's negative where the step releases energy. The product is the minimum in which this path ends, and may not be the lowest.", "eV": {"r²SCAN+rVV10": -1.62, "HSE06-D3(BJ)": -1.81, "rev-vdW-DF2": -1.31, "RPBE": 0.87}, "agreement": "The slab's 3 methods with dispersion agree on the sign, and span 0.50 eV, or 31% of r²SCAN+rVV10's value. RPBE, without dispersion, has the opposite sign to r²SCAN+rVV10."}, {"quantity": "reaction energy to the lowest product found", "definition": "The same equation's energy, to the lowest product of a separate search over sites and conformers, which a learned potential proposed and DFT relaxed. No path to that product was calculated. This case's series take this value. Its route or site, before it relaxed: with the molecule's Si brought to an O atom bonded to two Ti, and its N to a Ti atom bonded to five O, across the bond between those. In it Ti133 is bonded to N165, O127, O128, O123, O139 and O109; O139 is bonded to Si145, Ti115 and Ti133; Si145 is bonded to H146, H147, O139 and N150; N165 is bonded to C164, C166 and Ti133.", "eV": {"r²SCAN+rVV10": -1.87, "HSE06-D3(BJ)": -2.04, "rev-vdW-DF2": -1.56, "RPBE": 0.75}, "agreement": "The slab's 3 methods with dispersion agree on the sign, and span 0.48 eV, or 26% of r²SCAN+rVV10's value. RPBE, without dispersion, has the opposite sign to r²SCAN+rVV10."}], "notes": ["No rate is given, since the barrier or the vibrations that were calculated don't support one.", "HSE06-D3(BJ)'s exact exchange is on VASP's coarser grid (PRECFOCK = Fast). "], "states": {"about": "All of these are r²SCAN+rVV10's, unless a key names another method. An atom's number is its place in the cell, and a bonded neighbour is any atom within about 1.3 times the sum of the covalent radii, which at a saddle can be a mere contact. Energies count from the surface before the step, with any arriving gas far away. An imaginary wavenumber is from DFT's curvature along a direction that the optimiser's model gave, so its size is roughly a lower limit. A slab's gap and edges are those of the whole thin slab at its k-points, surface states and underside included, so they aren't the material's own. Where a molecule has no bound empty level, its LUMO is a state of its box. The dipole is the whole cell's, and is positive where its positive end is on top. Bader's charges are from VASP's smooth valence density, in basins that critic2 found, and in tests lay up to 0.23 e from those of our DFT code (about 6% of Si's, and 10% of H's). ", "in_order": [{"state": "the surface before the step", "is": "a minimum", "bonded_neighbours_Å": {"Ti135": "O111 1.77, O141 1.82, O129 1.97, O131 1.97, O122 2.03", "O139": "Ti133 1.82, Ti115 1.83"}, "bader_charges_e": {"Ti135": 2.27, "O139": -1.03}, "gap_eV": {"r²SCAN+rVV10": 2.89, "HSE06-D3(BJ)": 4.04}, "band_edges_from_the_vacuum_eV": {"r²SCAN+rVV10": {"highest_filled": -7.86, "lowest_empty": -4.97}, "HSE06-D3(BJ)": {"highest_filled": -8.58, "lowest_empty": -4.55}}, "dipole_e_Å": 0.0}, {"state": "the arriving gas", "is": "a molecule of SiC₈H₂₂N₂", "lengths_Å": {"Si145–N150": 1.71}, "bonded_neighbours_Å": {"Si145": "H146 1.49, H147 1.49, N150 1.71, N165 1.71", "N150": "C151 1.46, C149 1.46, Si145 1.71"}, "bader_charges_e": {"Si145": 2.86, "N150": -1.57}, "homo_lumo_gap_eV": {"r²SCAN+rVV10": 4.8, "HSE06-D3(BJ)": 5.16}}, {"state": "the path's start", "is": "a minimum", "energy_eV": -1.43, "lengths_Å": {"Si145–O139": 1.67, "N150–Ti135": 2.29, "Si145–N150": 2.05}, "bonded_neighbours_Å": {"Ti135": "O141 1.84, O129 1.95, O131 1.98, O111 2.01, O122 2.02, N150 2.29", "O139": "Si145 1.67, Ti115 1.92, Ti133 2.09", "Si145": "H147 1.47, H146 1.47, O139 1.67, N150 2.05, N165 2.07", "N150": "C151 1.49, C149 1.51, Si145 2.05, Ti135 2.29"}, "bader_charges_e": {"Ti135": 2.31, "O139": -1.42, "Si145": 2.84, "N150": -1.33, "sum over the atoms from the gas": 0.4}, "gap_eV": {"r²SCAN+rVV10": 1.67, "HSE06-D3(BJ)": 2.64}, "dipole_e_Å": 0.51, "other_bonds_since_the_reactants": "Ti133–N165 formed"}, {"state": "the saddle", "is": "a saddle", "energy_eV": -1.41, "lengths_Å": {"Si145–O139": 1.65, "N150–Ti135": 2.12, "Si145–N150": 2.35}, "angles_deg": {"N150–Si145–O139": 92, "Si145–N150–Ti135": 120}, "bonded_neighbours_Å": {"Ti135": "O141 1.84, O129 1.96, O131 1.98, O122 2.03, O111 2.12, N150 2.12", "O139": "Si145 1.65, Ti115 1.93, Ti133 2.09", "Si145": "H147 1.47, H146 1.47, O139 1.65, N165 1.92, N150 2.35", "N150": "C151 1.48, C149 1.50, Ti135 2.12, Si145 2.35"}, "bader_charges_e": {"Ti135": 2.31, "O139": -1.43, "Si145": 2.82, "N150": -1.24, "sum over the atoms from the gas": 0.41}, "gap_eV": {"r²SCAN+rVV10": 1.65, "HSE06-D3(BJ)": 2.6}, "dipole_e_Å": 0.59, "other_bonds_since_the_reactants": "Ti133–N165 formed"}, {"state": "the path's end", "is": "a minimum", "energy_eV": -1.62, "lengths_Å": {"Si145–O139": 1.63, "N150–Ti135": 1.93, "Si145–N150": 3.39}, "bonded_neighbours_Å": {"Ti135": "O141 1.87, O131 1.97, O129 2.02, O122 2.08, O111 2.21, N150 1.93", "O139": "Si145 1.63, Ti115 1.99, Ti133 2.08", "Si145": "H147 1.47, H146 1.47, O139 1.63, N165 1.78", "N150": "C151 1.46, C149 1.47, Ti135 1.93"}, "bader_charges_e": {"Ti135": 2.26, "O139": -1.46, "Si145": 2.87, "N150": -1.18, "sum over the atoms from the gas": 0.57}, "gap_eV": {"r²SCAN+rVV10": 1.3, "HSE06-D3(BJ)": 2.22}, "dipole_e_Å": 0.73, "other_bonds_since_the_reactants": "Ti133–N165 formed, and O111–Ti135 lengthened by over a fifth"}]}, "structures": {"about": "Positions in Å of the reacting groups and the atoms that hold them, with the vacuum along +z. The slab is periodic in its plane, so two bonded atoms may be printed a cell apart. The minima and saddles are r²SCAN+rVV10's.", "the path's start": "O111 3.80 7.15 16.54; Ti115 1.89 3.96 17.18; O122 3.80 4.30 17.30; O129 1.85 5.77 17.98; O131 5.69 5.66 18.22; Ti133 1.94 1.02 18.16; Ti135 3.76 6.09 18.24; O139 1.99 3.00 18.84; O141 3.77 7.81 18.90; Si145 2.76 3.05 20.32; H146 1.95 3.35 21.51; H147 4.13 2.57 20.50; C148 2.06 5.89 22.32; C149 2.20 5.82 20.80; N150 3.33 5.01 20.22; C151 4.55 5.09 21.08; C152 5.15 6.47 21.30; H153 1.97 4.91 22.78; H154 2.89 6.41 22.79; H155 1.15 6.46 22.54; H156 1.27 5.39 20.40; H157 2.25 6.85 20.42; H158 4.31 4.64 22.06; H159 5.30 4.44 20.63; H160 4.40 7.21 21.63; H161 5.62 6.87 20.41; H162 5.91 6.40 22.08; C163 3.15 0.35 22.45; C164 2.93 0.11 20.96; N165 2.05 1.11 20.32; C166 0.71 1.17 20.97; C167 0.01 -0.16 21.20; H168 2.23 0.24 23.04; H169 3.55 1.35 22.64; H170 3.87 -0.38 22.83; H171 3.89 0.16 20.46; H172 2.54 -0.90 20.79; H173 0.83 1.67 21.94; H174 0.08 1.83 20.37; H175 0.51 -0.76 21.98; H176 -1.01 0.02 21.54; H177 -0.03 -0.78 20.30", "the saddle": "O111 3.79 7.15 16.53; Ti115 1.90 3.95 17.19; O122 3.79 4.28 17.32; O129 1.85 5.74 18.02; O131 5.69 5.64 18.23; Ti133 1.93 0.99 18.11; Ti135 3.75 6.04 18.34; O139 1.98 2.95 18.84; O141 3.78 7.80 18.90; Si145 2.69 2.89 20.34; H146 1.90 3.39 21.47; H147 4.11 2.60 20.52; C148 2.16 5.89 22.38; C149 2.25 5.89 20.86; N150 3.38 5.13 20.22; C151 4.60 5.12 21.07; C152 5.25 6.48 21.34; H153 2.11 4.89 22.81; H154 2.99 6.42 22.85; H155 1.24 6.42 22.66; H156 1.32 5.46 20.46; H157 2.27 6.93 20.52; H158 4.35 4.65 22.03; H159 5.32 4.46 20.59; H160 4.53 7.22 21.71; H161 5.71 6.90 20.45; H162 6.03 6.36 22.09; C163 3.17 0.33 22.50; C164 2.96 0.10 21.01; N165 2.05 1.08 20.37; C166 0.71 1.09 21.02; C167 0.06 -0.27 21.22; H168 2.26 0.19 23.08; H169 3.55 1.34 22.70; H170 3.92 -0.37 22.88; H171 3.92 0.17 20.50; H172 2.59 -0.91 20.83; H173 0.80 1.58 22.00; H174 0.06 1.74 20.42; H175 0.56 -0.86 21.99; H176 -0.97 -0.12 21.55; H177 0.04 -0.86 20.31", "the path's end": "O111 3.81 7.15 16.52; Ti115 1.95 3.95 17.23; O122 3.80 4.27 17.40; O129 1.86 5.69 18.15; O131 5.72 5.65 18.20; Ti133 1.86 0.94 17.99; Ti135 3.82 6.07 18.45; O139 1.99 2.82 18.87; O141 3.75 7.88 18.88; Si145 2.47 2.46 20.38; H146 1.81 3.34 21.38; H147 3.92 2.35 20.59; C148 2.61 5.93 22.53; C149 2.97 6.43 21.13; N150 3.83 5.57 20.31; C151 4.98 5.04 21.03; C152 5.93 6.13 21.55; H153 2.11 4.96 22.50; H154 3.49 5.84 23.17; H155 1.93 6.64 22.99; H156 2.04 6.62 20.57; H157 3.45 7.42 21.23; H158 4.64 4.43 21.88; H159 5.52 4.36 20.37; H160 5.46 6.75 22.31; H161 6.25 6.78 20.73; H162 6.82 5.67 22.00; C163 2.75 -0.11 22.53; C164 2.51 -0.26 21.03; N165 1.74 0.85 20.42; C166 0.36 0.99 21.01; C167 -0.45 -0.29 21.13; H168 1.81 -0.12 23.10; H169 3.28 0.82 22.76; H170 3.36 -0.94 22.89; H171 3.47 -0.30 20.51; H172 2.00 -1.19 20.80; H173 0.44 1.45 22.00; H174 -0.17 1.71 20.38; H175 -0.04 -0.96 21.89; H176 -1.46 -0.03 21.44; H177 -0.50 -0.85 20.20"}, "notes_on_the_results": {"doubts": ["In the saddle the molecule comes within 2.4 Å of its periodic image, so the values are those of a crowded layer."]}, "run_times": ["search for the step's paths with the learned potential PET-MAD and D3(BJ) (177 atoms): 14,132 s on 16 vCPUs (AMD EPYC).", "first guesses at the step's saddles with the learned potential PET-MAD and D3(BJ) (177 atoms): 762 s on 16 vCPUs (Intel Xeon).", "searches for saddles and their ends with a learned potential, and not DFT, 3 runs (177 atoms): 46 to 463 s each on one shared H100.", "turning groups about their bonds, with no energies: 3 s on 4 vCPUs (AMD EPYC).", "relaxations with a learned potential, and not DFT, 2 runs (177 atoms): 49 to 157 s each on one shared H100.", "checks of the proposed structures with the learned potential PET-MAD and D3(BJ), 2 runs (177 atoms): 40 to 692 s each on 8 vCPUs (AMD EPYC, Intel Xeon).", "r²SCAN+rVV10 relaxation in VASP, with the learned potential PET-MAD choosing the steps, 10 runs (144 to 177 atoms): 972 to 4,115 s each on 32 vCPUs (AMD EPYC, Intel Xeon).", "r²SCAN+rVV10 single point in VASP, after a rough start in RPBE, 13 runs (144 to 177 atoms): 500 to 1,005 s each on 32 vCPUs (AMD EPYC, Intel Xeon).", "r²SCAN+rVV10 relaxation of a molecule in VASP, with the learned potential PET-MAD choosing the steps, 2 runs (33 atoms): 1,244 to 4,027 s each on 8 vCPUs (AMD EPYC).", "r²SCAN+rVV10 single point of a molecule in VASP, after a rough start in RPBE (33 atoms): 244 s on 8 vCPUs (AMD EPYC).", "r²SCAN+rVV10 search for saddles and their ends in VASP, with the learned potential PET-MAD choosing the steps, 2 runs (177 atoms): 38,512 to 55,126 s each on 32 vCPUs (AMD EPYC, Intel Xeon).", "search for the lowest product with the learned potential PET-MAD and D3(BJ) (177 atoms): 746 s on 16 vCPUs (AMD EPYC).", "rev-vdW-DF2 single point in VASP, after a rough start in RPBE, 5 runs (144 to 177 atoms): 387 to 770 s each on 16 vCPUs (AMD EPYC).", "RPBE single point in VASP, after a rough start in RPBE, 5 runs (144 to 177 atoms): 627 to 912 s each on 16 vCPUs (AMD EPYC, Intel Xeon).", "HSE06-D3(BJ) single point in VASP, after a rough start in RPBE, 5 runs (144 to 177 atoms): 2,116 to 3,546 s each on 32 vCPUs (AMD EPYC, Intel Xeon).", "rev-vdW-DF2 single point of a molecule in VASP, after a rough start in RPBE (33 atoms): 1,182 s on 8 vCPUs (Intel Xeon).", "RPBE single point of a molecule in VASP, after a rough start in RPBE (33 atoms): 104 s on 8 vCPUs (Intel Xeon).", "HSE06-D3(BJ) single point of a molecule in VASP, after a rough start in RPBE (33 atoms): 147 s on 8 vCPUs (AMD EPYC).", "r²SCAN+rVV10 force constants by finite differences in VASP, 4 runs (144 to 177 atoms): 7,436 to 22,407 s each on 32 vCPUs (AMD EPYC, Intel Xeon).", "r²SCAN+rVV10 force constants by finite differences in VASP (33 atoms): 12,337 s on 8 vCPUs (AMD EPYC)."]}